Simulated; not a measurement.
{"molecule": "c-C3F6O", "what": "The cross section and rate for the ionisation of hexafluoropropylene oxide by electrons, with its polarisability, in the gas", "formula": "C3F6O", "smiles": "FC(F)(F)C1(F)OC1(F)F", "about": "Each species is calculated as one molecule in vacuum, in its lowest form found. Molecules are chosen to fill series, and some have never been made.", "series": ["The ions of fluorinated ethers with three to five carbons, in the gas"], "method": {"structure": "The lowest form found of the neutral, a singlet, from starts that the learned potential OrbMol-v2 proposed. It was relaxed in ωB97X-D3(BJ), in PySCF.", "cross_section": "The binary-encounter-Bethe (BEB) model of Kim and Rudd (Phys. Rev. A 50, 3954), a formula with no fitted constant, on the binding and kinetic energies of Hartree–Fock orbitals from PySCF 2.15.1. Those are in def2-TZVP. The level with the largest share (97%) of the orbital that ωB97X-D3(BJ)'s ion lacks is moved to ωB97M-V's vertical ionisation energy, as is any that lies above that, and the others keep Hartree–Fock's energies, which are often too deep. The rates depend strongly on those levels, so they're rougher than the peak. It's the total over all the ions that a collision gives, but leaves out excitation followed by autoionisation. Orbitals of like energies are listed together.", "on_G₀W₀'s_levels": "The same sum, on ωB97X-D3(BJ)'s orbitals in that basis, with their binding energies from PySCF's G₀W₀ (density-fitted, by analytic continuation), and with no level moved. Each estimates a band of the photoelectron spectrum, without spin–orbit coupling, though beyond about 20 eV a real band often breaks up into satellites. Levels that DFT puts deeper than 40 eV only keep DFT's energies, and are marked so. A level's make-up is Löwdin's, in the free atoms' orbitals.", "dipole_and_polarisability": "ωB97M-V without its VV10 term, in PySCF, with all electrons in x2c-TZVPPall and diffuse functions. The polarisability is the electronic part alone, from the dipole in small static fields."}, "checks_against_measurements": ["On 13 measured peak cross sections of main-group molecules (etchants, CO2 and halides of Si, Ga, Ge and Sn), BEB on Hartree–Fock's levels is off by a mean of 1.54 Å² (20.6%), and it misses the limits that were set beforehand (20% in values, 50% in their differences, and 85% of those with the right sign). Its mean signed error is -9.8%, and its largest is 3.71 Å². Its differences between related molecules are 38% off, and 10 of the 11 that are clearly not zero have the right sign. On those 13, BEB on G₀W₀'s levels is off by 22.7%, and misses the limits too. On 7 more (alcohols, oxides of nitrogen and C2H2), which are too few to judge, the two are off by 12.5% and 20.6%, or 16.1% and 19.5% with a rough value for SiMe4.", "The rates, and the cross sections away from the peak, aren't checked.", "On 240 measured photoelectron bands up to 20 eV, of 50 small closed-shell molecules with no metal (matched in order), G₀W₀ is off by a mean of 0.24 eV (1.6%) and at most 1.0 eV, which passes the limit of 3% that was set beforehand. On 58 measured first bands of closed shells, many with heavy atoms, G₀W₀ is off by a mean of 0.15 eV (1.3%) and at most 0.5 eV, which passes the limit of 3% that was set beforehand. Radicals' aren't checked.", "On 16 measured polarisabilities (of hydrides, halides, three metallocenes and OsO4), ωB97M-V is off by a mean of 0.31 Å³ (3.6%), which passes the limit of 6% that was set beforehand, as do its trends. Its mean signed error is -2.2%, and its largest is 0.93 Å³. Its differences between related molecules are 11% off, and 23 of the 23 that are clearly not zero have the right sign."], "vertical_ionisation_energy_eV": {"ωB97M-V": 12.69, "PBE0-D3(BJ)": 12.52, "r²SCAN-D4": 12.1, "B2GP-PLYP-D3(BJ)": 12.84, "CCSD(T)": 12.96}, "Hartree–Fock_orbitals_[binding_eV,kinetic_eV,electrons]": [[14.3, 68.1, 2, "moved to the ionisation energy"], [15.7, 72.2, 2], [16.9, 77.4, 2], [18.4, 82.0, 2], [18.7, 94.1, 4], [19.1, 90.6, 4], [19.8, 87.3, 4], [20.2, 84.1, 6], [21.0, 76.9, 2], [22.0, 74.6, 2], [22.4, 75.2, 2], [23.3, 74.7, 4], [23.8, 72.3, 2], [24.3, 64.9, 2], [25.9, 76.0, 2], [27.2, 72.6, 2], [29.5, 65.1, 2], [41.6, 72.4, 2], [45.7, 103.6, 8], [47.8, 91.2, 4], [313.3, 436.3, 6], [562.4, 794.5, 2], [717.7, 1013.4, 12]], "BEB_cross_section_Å²": {"15 eV": 0.108, "20 eV": 0.613, "30 eV": 3.37, "50 eV": 7.24, "70 eV": 9.12, "100 eV": 10.2, "200 eV": 9.72, "500 eV": 6.61, "1000 eV": 4.26}, "its_peak": {"eV": 125, "Å²": 10.3}, "BEB_rate_coefficient_for_Maxwellian_electrons_m³_per_s": {"kT = 2 eV": {"value": 1.8e-17, "with_the_methods'_highest_and_lowest_ionisation_energies": [1.6e-17, 2.4e-17]}, "kT = 3 eV": {"value": 2.8e-16, "with_the_methods'_highest_and_lowest_ionisation_energies": [2.6e-16, 3.2e-16]}, "kT = 5 eV": {"value": 3.5e-15, "with_the_methods'_highest_and_lowest_ionisation_energies": [3.4e-15, 3.7e-15]}, "kT = 10 eV": {"value": 3.3e-14, "with_the_methods'_highest_and_lowest_ionisation_energies": [3.3e-14, 3.4e-14]}}, "on_G₀W₀'s_levels": {"G₀W₀_levels_[binding_eV,kinetic_eV,electrons,make-up]": [[13.1, 74.8, 2, "40% F 2p, 29% C 2p"], [13.9, 75.9, 2, "66% O 2p, 25% F 2p"], [15.1, 83.7, 2, "63% F 2p, 23% O 2p"], [16.3, 93.1, 6, "92% F 2p"], [16.8, 90.7, 4, "96% F 2p"], [17.3, 87.2, 4, "95% F 2p"], [17.8, 84.3, 6, "94% F 2p"], [18.5, 73.4, 2, "58% F 2p, 20% O 2p"], [19.7, 71.5, 2, "58% F 2p, 20% C 2p"], [20.3, 76.7, 2, "69% F 2p"], [21.1, 76.3, 4, "69% F 2p"], [21.6, 73.5, 2, "63% F 2p"], [21.9, 65.1, 2, "50% F 2p, 32% C 2p"], [23.3, 79.2, 2, "56% F 2p"], [24.1, 74.4, 2, "31% F 2p"], [26.1, 66.3, 2, "27% C 2p, 27% C 2s"], [35.7, 75.4, 2, "42% O 2s, 29% C 2p"], [39.5, 103.5, 8, "79% F 2s"], [40.6, 88.2, 2, "66% F 2s, 23% C 2s", "DFT's"], [41.3, 89.4, 2, "64% F 2s, 20% C 2s"], [286.6, 435.8, 6, "99% C 1s", "DFT's"], [525.7, 793.8, 2, "100% O 1s", "DFT's"], [675.6, 1012.8, 12, "100% F 1s", "DFT's"]], "BEB_cross_section_Å²": {"15 eV": 0.118, "20 eV": 1.25, "30 eV": 4.83, "50 eV": 9.23, "70 eV": 11.2, "100 eV": 12.2, "200 eV": 11.4, "500 eV": 7.64, "1000 eV": 4.89}, "its_peak": {"eV": 118, "Å²": 12.3}, "BEB_rate_coefficient_for_Maxwellian_electrons_m³_per_s": {"kT = 2 eV": 2.7e-17, "kT = 3 eV": 4.5e-16, "kT = 5 eV": 5.4e-15, "kT = 10 eV": 4.6e-14}, "agreement": "Its first level, at 13.05 eV, is 3% above ωB97M-V's vertical ionisation energy. Its peak is 19% above that on Hartree–Fock's levels, and its rate at kT = 3 eV is 61% above theirs."}, "in_ωB97M-V": {"dipole_moment_D": 0.43, "mean_polarisability_Å³": 6.66}, "atoms_in_ωB97X-D3(BJ)_Å": "F 0.000 0.000 0.000; C 0.620 0.603 1.018; F 0.664 -0.233 2.051; F -0.084 1.681 1.368; C 2.028 1.021 0.586; F 1.967 1.906 -0.415; O 2.946 1.329 1.616; C 3.250 0.263 0.800; F 3.301 -0.933 1.367; F 4.287 0.417 -0.013", "run_times": ["ωB97X-D3(BJ) relaxations of a neutral species, with its vibrations, and its single points in four functionals and with spin–orbit coupling, and its ions at that structure, its Hartree–Fock orbitals and its dipole in small fields, in PySCF (10 atoms): 1,086 s on 8 vCPUs (AMD EPYC).", "ωB97X-D3(BJ) single points of a neutral and its cation, with the neutral's Hartree–Fock orbitals and G0W0 levels, in PySCF (10 atoms): 62 s on 8 vCPUs (AMD EPYC)."]}